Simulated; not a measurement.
{"material": "amorphous Al₅₈Si₂₅Ti₁₁La₆ oxide", "nominal_atomic_percent": {"Al": 21.64, "La": 2.24, "O": 62.69, "Si": 9.33, "Ti": 4.1}, "how_its_cells_were_made": "The learned potential PET-MAD-S 1.6 cooled 6 melts of about 100 atoms (starting temperature 3800 to 4200 K) at 84 to 93 K/ps, with its pressure corrected to DFT's, to 45% of their starting temperature, and then to 300 K in a few ps. VASP, in r²SCAN+rVV10 without spin, then relaxed each glass's atoms and volume at 0 K. Springs kept the hot anions from pairing. So fast a quench leaves more disorder than a real glass has, and the composition may really crystallise or unmix.", "cell": "Number 2 of 6. One cell's values scatter about the glass's.", "atoms_in_the_cell": {"Al": 22, "La": 2, "O": 64, "Si": 10, "Ti": 4}, "structure": {"method": "A learned potential's quench, last relaxed in r²SCAN+rVV10 by our DFT code.", "cubic_cell_side_angstrom": 10.778, "positions_angstrom": {"Al": [[2.74, 2.48, 2.38], [2.31, 7.63, 3.49], [0.4, 8.59, 10.51], [6.74, 9.24, 7.38], [7.45, 6.4, 8.45], [2.95, 8.93, 1.23], [5.97, 4.56, 1.07], [5.97, 9.55, 2.29], [1.54, 7.49, 8.14], [9.01, 2.0, 2.49], [9.67, 4.96, 3.92], [9.24, 9.63, 1.69], [7.95, 6.85, 5.46], [7.54, 1.02, 0.1], [0.32, 7.0, 5.89], [7.47, 3.89, 6.45], [0.14, 3.78, 1.23], [4.3, 2.79, 5.09], [7.24, 7.07, 2.54], [8.45, 1.38, 7.91], [2.07, 9.52, 5.87], [9.35, 8.97, 8.09]], "La": [[3.81, 5.85, 6.56], [8.14, 10.62, 4.94]], "O": [[7.64, 5.71, 6.8], [1.57, 6.21, 6.89], [4.49, 2.63, 8.95], [3.28, 3.43, 3.82], [6.03, 10.58, 6.38], [0.4, 2.59, 10.71], [10.64, 4.44, 8.81], [0.61, 4.6, 4.48], [2.04, 9.17, 7.63], [4.37, 5.25, 1.19], [1.96, 9.24, 2.71], [0.96, 10.64, 5.05], [6.49, 3.93, 2.57], [5.51, 7.84, 2.43], [10.37, 9.62, 9.36], [9.99, 1.82, 8.69], [10.51, 8.01, 7.2], [9.67, 6.39, 5.11], [3.99, 1.94, 1.35], [4.12, 0.16, 10.08], [5.98, 10.2, 3.91], [7.68, 8.92, 2.23], [7.8, 8.16, 8.42], [6.58, 6.23, 1.08], [7.63, 1.91, 3.6], [6.93, 6.51, 4.15], [3.13, 0.84, 7.57], [8.2, 2.25, 6.48], [0.92, 6.61, 2.81], [3.11, 6.17, 4.31], [1.84, 2.95, 8.44], [8.85, 1.97, 0.76], [5.21, 8.83, 8.24], [2.12, 8.97, 10.47], [0.18, 10.31, 1.04], [9.08, 6.27, 2.66], [6.2, 0.41, 1.05], [6.33, 3.35, 10.66], [5.96, 3.47, 5.18], [5.7, 6.3, 8.67], [3.62, 3.38, 6.61], [8.46, 10.44, 7.49], [4.68, 7.79, 10.71], [9.57, 0.38, 2.95], [9.85, 3.54, 2.65], [6.62, 3.78, 7.98], [3.28, 7.04, 8.56], [8.7, 5.95, 9.52], [10.55, 5.27, 0.52], [4.24, 10.04, 1.7], [10.11, 8.78, 3.21], [7.62, 8.51, 5.92], [1.48, 8.05, 5.05], [4.28, 1.13, 4.83], [1.54, 1.27, 2.71], [10.05, 7.98, 0.94], [0.48, 7.01, 9.53], [8.26, 4.17, 4.71], [3.23, 7.34, 1.9], [1.76, 3.9, 1.91], [1.37, 0.58, 9.64], [8.62, 10.41, 0.12], [3.76, 9.4, 5.33], [7.11, 1.5, 9.18]], "Si": [[4.75, 7.55, 9.1], [3.26, 2.41, 7.9], [0.37, 2.94, 9.1], [4.94, 10.49, 5.16], [10.23, 5.69, 9.79], [4.57, 0.58, 0.78], [10.28, 7.34, 2.44], [7.04, 3.4, 3.92], [4.79, 6.82, 1.32], [6.08, 2.89, 9.16]], "Ti": [[10.4, 0.57, 10.47], [0.73, 10.57, 3.27], [2.01, 4.89, 3.5], [2.69, 10.45, 8.99]]}}, "density": {"method": "The volume that VASP's r²SCAN+rVV10 gave after the learned potential's quench.", "known_error": "It was 4% from the measured density (root mean square) in 45 oxide glasses and dense films.", "g_per_cm3": 3.14}, "thermal_conductivity": {"method": "Calculated by the harmonic theory of Allen and Feldman, in r²SCAN+rVV10 without spin, by our plane-wave PAW DFT code. That relaxed the cell's atoms again at its volume, to 0.003 eV/Å, and found its force constants by perturbation theory, at 500 eV and Γ. They were interpolated to 4×4×4 wavevectors, with the long-ranged forces of the Born charges. A mode's diffusivity sums its couplings to the others by the heat flux, and we gave that sum's delta function a Gaussian's standard deviation of 1.4 meV, which is four spacings of the lower half of the modes. The modes have Bose–Einstein statistics, and the structure is frozen at every temperature. Anharmonicity, the long free paths of sound waves, any electrons' heat and a film's interfaces are left out.", "known_error": "It usually reads low, and it failed its check on films. For about 55 bulk oxide glasses at room temperature, it gave a median 0.8 of the measured value, and 0.65 to 1.1 for eight in ten. About a quarter of those were measured as diffusivities, which we multiplied by our own heat capacities. For 19 oxide and nitride films the median was 0.8 too, but that range was 0.5 to 1.6, and it predicted the changes between one laboratory's films no better than assuming none. In–Zn and In–Ga–Zn oxides read 0.45 to 0.75, and no oxide of Hf or Zr could be checked. Other temperatures are nearly unchecked, and the cold values can be much lower still, as Si₃N₄'s was at 100 K.", "at_300_k_w_per_m_k": 1.07, "along_x_y_and_z_at_300_k_w_per_m_k": [1.17, 1.01, 1.05], "by_temperature_w_per_m_k": {"100 K": 0.455, "150 K": 0.684, "200 K": 0.855, "250 K": 0.981, "300 K": 1.07, "400 K": 1.2, "500 K": 1.27, "600 K": 1.31}}, "dielectric_response": {"method": "Perturbation theory in r²SCAN+rVV10 by our DFT code, on a shifted 2×2×2 mesh, with the ions' part from the harmonic modes at Γ. One soft mode can dominate that part in a cell.", "known_error": "These weren't themselves checked against measurements. In 356 oxide cells both constants were a median 2% above those of a method in VASP, whose static constant erred by about 25% against measured oxides. That one was 1.6 to 1.8 times too high for five of nine films with much La or Zr, and only 0.4 to 0.6 of the four highest measured constants, those of Nb₂O₅, SrTa₂O₆, LaLuO₃ and a bismuth borate.", "electronic_dielectric_constant": 2.89, "static_dielectric_constant": 8.42, "mean_born_charges_e": {"Al": 2.79, "La": 3.91, "O": -1.85, "Si": 3.29, "Ti": 4.13}}, "run_times": ["r²SCAN+rVV10 relaxation, perturbation theory with a field and Allen–Feldman sums in our DFT code (102 atoms): 404 s on 16 vCPUs (AMD EPYC)."]}